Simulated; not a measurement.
{"formula": "CuRh2Se4", "space_group": "Fd-3m", "property": "optical response and colour of a metal", "method": {"name": "r²SCAN", "program": "dft", "known_error": "In our tests on 21 metals, its reflectance near 633 nm missed the measured one by 4 percentage points in the median, but by 19 to 28 in copper, TiN and AuAl₂, and in an earlier test by 38 in VN."}, "notes": ["The spectrum is that of independent particles, without local fields or spin–orbit coupling. The free electrons' damping isn't calculated, but taken as 0.1 eV. The transitions between bands are smeared by 0.1 eV, and their lifetimes, which would smooth peaks and dips, are left out.", "A reflectance is a flat surface's at normal incidence, and the colour is that of its mirror reflection in daylight. They and ε are means over polarisations. The film is free-standing and has that mean ε, and the sunlight is AM1.5G. The sphere is far smaller than the wavelength, and a value for a range is a mean over photon energy.", "The lowest plasmon is taken as the first energy at which ε₁ rises through zero with an ε₂ under 2, or under 5 if that zero is sharp. The strongest peak of energy loss can lie far higher. Over 8 eV ε₁ often grazes zero, so the plasmon can be many eV wide, and another zero could have counted. Its energy hasn't been tested against measurement."], "values": {"unscreened_plasma_energy_of_free_electrons_eV": 1.92, "lowest_plasmon_eV": 20.13, "interband_onset_eV": null, "reflectance_percent": {"450 nm": 53, "550 nm": 42, "633 nm": 43, "650 nm": 44}, "permittivity_at_633_nm": {"ε1": 9.1, "ε2": 15}, "interband_ε2": {"0.5 eV": 25, "0.75 eV": 16, "1 eV": 5.9, "1.25 eV": 8.9, "1.5 eV": 13, "2 eV": 14, "3 eV": 11, "5 eV": 6.1}, "colour_CIELAB": {"L*": 72, "a*": 1, "b*": -9, "C*": 9}, "sunlight_absorbed_by_an_opaque_piece_percent": 56, "daylight_through_a_10_nm_film_percent": 28, "absorption_of_a_small_sphere_in_water_um2_per_um3": {"400 to 700 nm": 13, "700 to 1350 nm": 4.2}, "mean_interband_ε2_from_800_to_2500_nm": 12}, "structure": {"origin_choice": 2, "cell": {"a": 10.303}, "sites": [["Cu", "8a", 0.125, 0.125, 0.125], ["Rh", "16d", 0.5, 0.5, 0.5], ["Se", "32e", 0.259, 0.259, 0.259]], "relaxed_in": "r²SCAN", "starting_structure": "a calculated one from the Materials Project"}, "ground_state": {"method": "r²SCAN", "program": "dft", "energy_above_hull_meV_per_atom": 0, "magnetic_order": "none"}, "notes_on_the_results": {"notes": ["The DFT code found the electrons' ground state again for the spectrum, with its own PAW datasets, at the structure that an earlier build had relaxed. The spectrum's ε₁ includes, at each photon energy, the part from the empty bands above those that are summed, and from the atoms' cores where their datasets allow that.", "The mean ε₁ first rises through zero at 0.63 eV, but with an ε₂ of 20 that is too damped to count as a plasmon. The lowest zero that is sharp, or has little loss, is the plasmon at 20.13 eV.", "Up to 8 eV, the mean ε₂ of the transitions between bands has local peaks of 22 at 2.6 eV and 6.4 at 5.2 eV. It is already over 1 at 0.3 eV, the lowest energy that is looked at, so no onset is given. A clear window, in which it stays under 1 just above the plasmon, is looked for only where the plasmon lies under 5 eV.", "Between 0.5 and 5 eV, a small sphere of it in water absorbs with its most prominent peak at 4.64 eV, where its cross-section for each volume is 59 μm² per μm³ and ε is 0.60 + 5.2i. The sphere's plasmon needs ε₁ near −3.5 and a small ε₂."]}, "run_times": {"this_property": ["r²SCAN single point with independent-particle optics (14 atoms, 6×6×6 k-mesh, 100 empty bands, k·p interpolation between the k-points): 22 s on 16 vCPUs (Intel Xeon)."]}}